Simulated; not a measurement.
{"formula": "Mg2PdIn", "space_group": "P6_3/mmc", "property": "optical response and colour of a metal", "method": {"name": "r²SCAN", "program": "dft", "known_error": "In our tests on 21 metals, its reflectance near 633 nm missed the measured one by 4 percentage points in the median, but by 19 to 28 in copper, TiN and AuAl₂, and in an earlier test by 38 in VN."}, "notes": ["The spectrum is that of independent particles, without local fields or spin–orbit coupling. The free electrons' damping isn't calculated, but taken as 0.1 eV. The transitions between bands are smeared by 0.1 eV, and their lifetimes, which would smooth peaks and dips, are left out.", "A reflectance is a flat surface's at normal incidence, and the colour is that of its mirror reflection in daylight. They and ε are means over polarisations. The film is free-standing and has that mean ε, and the sunlight is AM1.5G. The sphere is far smaller than the wavelength, and a value for a range is a mean over photon energy. The dip is the lowest clear local minimum from 390 to 750 nm, and its place is only rough.", "The lowest plasmon is taken as the first energy at which ε₁ rises through zero with an ε₂ under 2, or under 5 if that zero is sharp. The strongest peak of energy loss can lie far higher. Over 8 eV ε₁ often grazes zero, so the plasmon can be many eV wide, and another zero could have counted. Its energy hasn't been tested against measurement."], "values": {"unscreened_plasma_energy_of_free_electrons_eV": 6.24, "least_unscreened_plasma_energy_over_polarisations_eV": 4.84, "polarisation_of_plasmon_and_onset": "across c", "lowest_plasmon_eV": 12.58, "interband_onset_eV": null, "reflectance_percent": {"450 nm": 58, "550 nm": 60, "633 nm": 59, "650 nm": 60}, "permittivity_at_633_nm": {"ε1": -7.1, "ε2": 20}, "dip_in_reflectance": {"wavelength_nm": 480, "reflectance_percent": 55}, "interband_ε2": {"0.5 eV": 37, "0.75 eV": 14, "1 eV": 9.0, "1.25 eV": 9.6, "1.5 eV": 16, "2 eV": 19, "3 eV": 13, "5 eV": 3.7}, "plasmonic_quality_−ε1/ε2_at_633_nm": 0.35, "colour_CIELAB": {"L*": 81, "a*": 0, "b*": 1, "C*": 1}, "sunlight_absorbed_by_an_opaque_piece_percent": 34, "daylight_through_a_10_nm_film_percent": 25, "width_of_hyperbolic_range_eV": 0.0, "absorption_of_a_small_sphere_in_water_um2_per_um3": {"400 to 700 nm": 17, "700 to 1350 nm": 5.8}, "mean_interband_ε2_from_800_to_2500_nm": 14}, "structure": {"cell": {"a": 4.645, "c": 8.48}, "sites": [["Mg", "4f", "1/3", "2/3", 0.5774], ["Pd", "2c", "1/3", "2/3", 0.25], ["In", "2b", 0, 0, 0.25]], "relaxed_in": "r²SCAN", "starting_structure": "a calculated one from the Alexandria database"}, "ground_state": {"method": "r²SCAN", "program": "dft", "energy_above_hull_meV_per_atom": 0, "magnetic_order": "none"}, "notes_on_the_results": {"notes": ["The free electrons' plasma energy is 6.24 eV (6.8 across c and 4.8 along c). The plasmon is given for light polarised across c, where the crystal conducts best. With the transitions between bands, the lowest plasmon lies at 12.58 eV, where that polarisation's ε₁ rises through zero and ε₂, with the free electrons' part, is 0.57.", "Up to 8 eV, the mean ε₂ of the transitions between bands has a local peak of 23 at 1.8 eV. For light polarised across c, the ε₂ of the transitions between bands is already over 1 at 0.3 eV, the lowest energy that is looked at, so no onset is given. A clear window, in which it stays under 1 just above the plasmon, is looked for only where the plasmon lies under 5 eV.", "At 633 nm, by axis, ε is −3.9 + 13i across c and −13 + 35i along c. Depending on the polarisation, it reflects 54% across c and 69% along c, a contrast of 16 points by the unrounded values.", "The absorption of a small sphere of it in water has no strong, clear peak between 0.5 and 5 eV, but rises to 137 μm² per μm³ by 5 eV. The sphere's plasmon needs ε₁ near −3.5 and a small ε₂.", "From 1.03 eV to 1.80 eV, ε₁ is negative for one polarisation and positive for another. But to count as hyperbolic it has to be larger in size than ε₂ in both, and no such range is 0.05 eV wide. Within that stretch it comes nearest at 1.36 eV, where ε is −16 + 11i across c and 17 + 17i along c."]}, "run_times": {"this_property": ["r²SCAN single point with independent-particle optics (8 atoms, 500 k-points, 109 bands, k·p interpolation between the k-points): 58 s on 4 vCPUs (AMD EPYC)."]}}